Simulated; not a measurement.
{"compound": "In(C8H13O3)3", "formula": "C24H39InO9", "g_per_mol": 586.4, "ligands_with_charges_guessed_from_their_bond_lengths": {"C8H13O3": "CC([O-])=CC(=O)OC(C)(C)C, bound by 2 O in the start"}, "crystal": "This packing is hypothetical. The start is the measured structure of Fe(C8H13O3)3 (at 173 K, Urs et al., 2000, doi:10.1107/S010827010001249X; COD 2011456), with its Fe replaced by In. A real crystal of the compound, if there is one, may pack or join in another way, which would probably make it less volatile. As it's used here, it's in P2_1/c and is made of molecules, with 4 C24H39InO9 in a primitive cell.", "method": "Plane-wave PAW DFT in VASP 6.6.1, at 520 eV, without spin–orbit coupling. rev-vdW-DF2 relaxed the crystal, with its cell and in its starting symmetry unless a mode at Γ proved clearly unstable, and the free molecule. r²SCAN-D4, r²SCAN+rVV10 and, in all but the dearest crystals, PBE0-D4 are single points on those structures. The compound is taken to stay this crystal and to evaporate whole: melting, other crystal forms, the loss of a ligand and decomposition weren't calculated, so a value doesn't show that it can be sublimed. Each molecule is in a cube that keeps it over 9 Å from its images, with a dipole correction. The crystal's k-mesh is 2×1×1 for its energies, in a primitive cell of 9.7×16.0×17.8 Å, and repeats over at least 10.5 Å for its relaxation. PBE0's exact exchange is cut off at 7 Å in both phases. No larger or smaller molecule was tried in the vapour. Its vibrations weren't calculated, so it has no vapour pressure, and the crystal's stability is untested.", "known_errors": ["In a check against measurements, rev-vdW-DF2 met our marks for enthalpies and temperatures, but missed our mark for changes between like compounds. They're mostly halides, carbonyls, cyclopentadienyls and β-diketonates, with no amide or alkoxide. Some vibrations, single points and gases' shapes were redone after its first scores.", "On 69 measured crystals the enthalpy's mean error was 13% in rev-vdW-DF2, 13% in r²SCAN-D4, 19% in r²SCAN+rVV10 and 11% in PBE0-D4, with biases of +8%, +3%, +17% and +3%. Part of that is the measurements', as two of one compound differ by 13% on average, in the 39 that have several. In rev-vdW-DF2 the change between 92 like pairs was off by 14 kJ/mol (81% of its mean size), with the right sign in 40 of the 53 changes of 10 kJ/mol or more.", "On 29, the kelvins at which a measured pressure is reached were off by 8%, 12%, 8% and 12%, in that order of methods, and the pressures by a mean 1.0, 1.6, 1.0 and 1.7 powers of ten. For the 16 metal-organics, hypothetical packings included, log10 of the calculated pressure over the measured one averaged +1.2, +1.9, +0.1 and +2.4, and 9 M(acac)3's entropies of sublimation were 12 to 20% too high, which r²SCAN+rVV10's high enthalpies offset.", "Hypothetical packings were off by 24% in 25 enthalpies and 15% in 6 temperatures, in rev-vdW-DF2. The worst temperature, ZrBr4's, was off by -44%.", "A second DFT program, our DFT code, repeated 44 early crystals' static energies on the same structures. It differed by a mean 1.5% in r²SCAN+rVV10, but was always lower in rev-vdW-DF2: by 4 to 7% for compounds with carbon, and by up to 18% for halides.", "In small crystals, 680 eV (six tested) or finer grids (five) moved the static energies by 0.6% at most. Another 3 Å on the least vacuum and the mesh's least repeat (eleven) moved them by up to 0.3%, or 2% in SbI3. A larger cell for the vibrations moved six crystals' entropies by up to 1.6%, and their lowest optical modes by up to 7%, but in 39 whose first cell had forces of over 0.04 eV/Å it moved the entropy by up to 6%, and in 17 of those a low mode by 10 to 58%. ", "For a random 30 early molecules of over 35 atoms, a longer search of the gas's shapes, from another seed, gained at most 0.6 kJ/mol (0.3% of the static energy). "], "spin": {"net_unpaired_electrons": "0", "about": "No other spin of the crystal's own molecule was calculated."}, "sublimation": [{"change": "In(C8H13O3)3, crystal → In(C8H13O3)3, gas", "static_energy_kJ_per_mol": {"rev-vdW-DF2": 163.3, "r²SCAN-D4": 143.8, "r²SCAN+rVV10": 167.8, "PBE0-D4": 138.5, "range": "29.3 kJ/mol, 19% of their mean size"}, "enthalpy_at_298_K_kJ_per_mol_guessed_as_2RT_less": {"rev-vdW-DF2": 158.3, "r²SCAN-D4": 138.9, "r²SCAN+rVV10": 162.9, "PBE0-D4": 133.6, "range": "29.3 kJ/mol, 20% of their mean size"}}], "parts_of_the_first_static_energy_kJ_per_mol": {"parting_the_rigid_molecules_in_rev-vdW-DF2": 172.3, "their_relaxing_in_the_gas_in_rev-vdW-DF2": -9.0, "the_D4_term_of_r²SCAN-D4": 102.6, "the_D4_term_of_PBE0-D4": 166.6}, "in_rev-vdW-DF2": {"mean_bonds_Å": {"relaxed_crystal": {"In–O": 2.161}, "gas": {"In–O": 2.16}}, "crystal": {"density_g_per_cm3": 1.436, "short_contacts_between_molecules_Å": {"C···H": 2.52, "H···H": 2.09, "O···H": 2.41}, "space_group": "P2_1/c", "hall_symbol": "-P 2ybc", "cell_Å_and_degrees": [9.685, 15.992, 18.602, 90.0, 109.683, 90.0], "fractional_sites": "In 0.9198 0.2750 0.1325; O 0.2040 0.3203 0.9992; O 0.1481 0.0391 0.2005; O 0.1655 0.4033 0.3427; O 0.0991 0.2855 0.0868; O 0.0429 0.1667 0.1919; O 0.0548 0.3585 0.2214; O 0.8174 0.3759 0.0595; O 0.8051 0.1891 0.0435; O 0.7876 0.2647 0.2039; C 0.0930 0.3263 0.0272; C 0.0511 0.0970 0.1608; C 0.0601 0.3589 0.2906; C 0.9785 0.3808 0.9846; C 0.9657 0.0704 0.0861; C 0.9626 0.3167 0.3209; C 0.8539 0.4019 0.0020; C 0.8526 0.1152 0.0340; C 0.8356 0.2748 0.2779; C 0.7444 0.4615 0.9504; C 0.7725 0.0762 0.9574; C 0.7371 0.2381 0.3175; C 0.4141 0.2967 0.1187; C 0.2936 0.1757 0.0327; C 0.4314 0.2854 0.9876; C 0.1683 0.0720 0.3341; C 0.3523 0.1294 0.2754; C 0.3387 0.9758 0.2993; C 0.3800 0.4829 0.3994; C 0.2346 0.5098 0.2628; C 0.3764 0.3739 0.3017; C 0.3367 0.2678 0.0369; C 0.2518 0.0569 0.2788; C 0.2892 0.4425 0.3241; H 0.9924 0.4094 0.9342; H 0.9875 0.0075 0.0703; H 0.9884 0.3200 0.3825; H 0.6393 0.4283 0.9247; H 0.7806 0.4869 0.9048; H 0.7245 0.5137 0.9844; H 0.6574 0.0963 0.9383; H 0.7794 0.0076 0.9590; H 0.8200 0.0984 0.9145; H 0.6270 0.2661 0.2933; H 0.7789 0.2477 0.3796; H 0.7247 0.1705 0.3055; H 0.4211 0.3655 0.1212; H 0.5270 0.2720 0.1389; H 0.3566 0.2751 0.1569; H 0.2225 0.1625 0.0665; H 0.3947 0.1383 0.0559; H 0.2379 0.1562 0.9731; H 0.3695 0.2717 0.9273; H 0.5311 0.2464 0.0063; H 0.4663 0.3514 0.9926; H 0.1069 0.1310 0.3227; H 0.2475 0.0745 0.3926; H 0.0933 0.0194 0.3314; H 0.4022 0.1176 0.2311; H 0.4414 0.1347 0.3308; H 0.2930 0.1891 0.2631; H 0.4207 0.9813 0.3568; H 0.3959 0.9629 0.2584; H 0.2668 0.9227 0.2995; H 0.4186 0.4360 0.4451; H 0.3150 0.5303 0.4164; H 0.4762 0.5136 0.3922; H 0.1699 0.4831 0.2074; H 0.1685 0.5568 0.2798; H 0.3311 0.5419 0.2570; H 0.4089 0.3252 0.3460; H 0.4772 0.4012 0.2966; H 0.3133 0.3455 0.2468"}, "gas": {"In(C8H13O3)3": {"search": "The learned potential OrbMol-v2 relaxed 40 shaken starts, with any groups turned, and no other isomer tried. DFT relaxed the shape that it has in the crystal's start, and the potential's lowest. They ended within 0.3 kJ/mol.", "ligand_atoms_at_bonding_distance": "In has 6 O", "dipole_D": 4.11, "structure_Å": "In -0.684 -0.480 -0.930; O 2.269 -2.814 1.271; O -2.462 1.185 2.687; O 2.009 2.904 -1.488; O 0.548 -1.533 0.546; O -1.346 0.740 0.766; O 0.992 0.928 -1.050; O 0.218 -1.740 -2.389; O -2.345 -1.742 -0.504; O -1.691 0.803 -2.298; C 1.511 -2.312 0.271; C -2.219 0.391 1.619; C 0.939 2.082 -1.576; C 1.919 -2.755 -1.014; C -3.023 -0.778 1.599; C -0.147 2.655 -2.287; C 1.275 -2.472 -2.217; C -3.053 -1.730 0.582; C -1.341 2.013 -2.608; C 1.818 -3.065 -3.493; C -4.004 -2.895 0.700; C -2.377 2.758 -3.413; C 0.614 -2.986 3.104; C 3.087 -3.301 3.409; C 2.194 -1.000 2.947; C -2.033 3.431 1.740; C -0.252 2.214 3.087; C -2.376 2.980 4.186; C 4.144 3.727 -0.993; C 3.878 1.282 -1.498; C 2.995 2.250 0.681; C 2.004 -2.495 2.697; C -1.746 2.469 2.893; C 3.262 2.496 -0.803; H 2.790 -3.407 -1.039; H -3.700 -0.905 2.442; H 0.000 3.674 -2.640; H 1.029 -3.660 -3.980; H 2.699 -3.696 -3.323; H 2.079 -2.250 -4.187; H -4.670 -2.908 -0.177; H -4.607 -2.855 1.616; H -3.429 -3.833 0.680; H -2.599 2.189 -4.329; H -2.054 3.771 -3.680; H -3.313 2.812 -2.834; H 0.486 -4.041 2.817; H -0.182 -2.391 2.642; H 0.517 -2.917 4.199; H 2.975 -4.373 3.194; H 3.011 -3.151 4.496; H 4.086 -2.981 3.079; H 3.174 -0.672 2.567; H 2.167 -0.809 4.031; H 1.407 -0.409 2.465; H -1.549 3.110 0.809; H -1.658 4.431 2.006; H -3.118 3.508 1.572; H -0.094 1.457 3.871; H 0.234 3.148 3.411; H 0.221 1.875 2.159; H -1.926 3.943 4.466; H -2.212 2.263 5.004; H -3.459 3.121 4.058; H 3.675 4.611 -0.536; H 4.299 3.929 -2.063; H 5.123 3.563 -0.520; H 3.287 0.372 -1.335; H 3.962 1.466 -2.581; H 4.893 1.119 -1.102; H 2.479 3.116 1.123; H 3.956 2.121 1.204; H 2.387 1.351 0.836"}}}, "run_times": ["r²SCAN single point on a molecule, to choose its spin, in VASP (73 atoms): 83 s on 32 vCPUs (Intel Xeon).", "rev-vdW-DF2 relaxation of a crystal and its cell in VASP (292 atoms): 6,667 s on 32 vCPUs (AMD EPYC).", "single points on a crystal, up to r²SCAN+rVV10, in VASP (292 atoms): 1,630 s on 32 vCPUs (AMD EPYC).", "single points on a crystal, up to PBE0, in VASP (292 atoms): 5,600 s on 32 vCPUs (Intel Xeon).", "rev-vdW-DF2 single point on a molecule in its crystal's shape, in VASP (73 atoms): 206 s on 32 vCPUs (AMD EPYC).", "a search of a molecule's shapes, with the learned potential OrbMol-v2 (73 atoms): 482 s on 8 vCPUs (AMD EPYC).", "rev-vdW-DF2 relaxation of a molecule in VASP, 2 runs (73 atoms): 1,085 to 3,075 s each on 32 vCPUs (AMD EPYC).", "single points on a molecule, up to r²SCAN+rVV10, in VASP (73 atoms): 589 s on 32 vCPUs (Intel Xeon).", "single points on a molecule, up to PBE0, in VASP (73 atoms): 1,326 s on 32 vCPUs (AMD EPYC)."]}